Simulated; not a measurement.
{"material": "P6/mmm LaCu₂(10-11) on P2₁3 CoSi(100)", "family": "joints between two conductors", "design": {"substrate": "CoSi", "film": "LaCu2", "fit": 1}, "method": "One abrupt interface between two stoichiometric slabs in vacuum, at 0 K, with the film strained to the substrate. Indices are on the axes of each space group's standard setting. Each crystal was relaxed beforehand in r²SCAN+rVV10 in VASP. The learned potential PET-MAD ranked its faces and endings, and with D3 chose the arrangement, and but for magnetic metals and some other magnets set the film's thinning and inner displacements and each slab's far face, which DFT holds as they are. r²SCAN+rVV10 in our DFT code (PAW, 480 eV, dipole correction) relaxed up to 6 Å on each side of the interface, and the same atoms of each slab alone, for up to three pairs of endings. The values are those of the pair with the highest work of separation less the cost of its two cuts, which is the potential's less what the bare slabs gain in DFT.", "check_against_measurements": {"summary": "The works were compared with published values for 30 pairs. The 6 pairs of solid elements, whose values rest on estimated surface energies, were 0.27 J/m² off (root mean square), but the 24 of a metal on a carbide, nitride or boride, mostly measured as liquid drops and then raised by 28% (the median by which the solid metals' calculated surface energies exceed their liquids' measured surface tensions), were 1.3 J/m² too high on average, and their differences hardly beat predicting none (1.15 against 1.26 J/m²). The work functions of 41 faces, nearly all of elements, were 0.31 eV off, and 0.11 eV too low on average. Works between other compounds, and the distance, are unchecked. About a fifth of the library was added after this comparison: most of its magnets, ordered alloys and semimetals, every crystal of over 24 atoms, and those with Pr, Nd or a noble gas.", "properties": {"work of separation": {"bar": "missed, with an error in a change of 1.18 J/m², against a bar of 0.45 and 1.44 for predicting no change", "least_change_taken_as_resolved": "1.45 J/m²"}, "contact potential": {"bar": "missed, with an error in a change of 0.41 eV, against a bar of 0.30 and 0.82 for predicting no change", "least_change_taken_as_resolved": "0.45 eV"}}}, "warnings": ["Nothing tests how far the two crystals would react in time, or whether this interface could be grown. Other faces, endings or oxygen contents can give very different values."], "substrate": {"formula": "CoSi", "space_group": "P2_13", "lattice_lengths_A": [4.376, 4.376, 4.376], "face": "(100)", "cells_in_the_ending": 1, "outer_planes_before_relaxing": "CoSi, CoSi at 0.9 Å, CoSi at 2.2 Å", "on_the_relaxed_bare_face": "each element's outermost atom lies at a depth of 0.0 Å for Si and 0.0 Å for Co", "bare_work_function_eV": 4.6}, "film": {"formula": "LaCu2", "space_group": "P6/mmm", "lattice_lengths_A": [4.283, 4.283, 3.848], "face": "(10-11)", "cells_in_the_ending": 1, "outer_planes_before_relaxing": "Cu, La at 0.4 Å, Cu at 0.9 Å, Cu at 2.7 Å", "on_the_relaxed_bare_face": "each element's outermost atom lies at a depth of 0.0 Å for Cu and 0.3 Å for La", "note": "The lattice lengths are the unstrained crystal's, and the bare levels the strained film's.", "bare_work_function_eV": 3.14}, "fit": "4 cells of LaCu₂(10-11) on 5 of CoSi(100), with [1-210] along [010], in 95.7 Å² and 180 atoms; the film is strained by +2.3% and +2.2% in the plane and −2.9% along its normal", "values": {"work_of_separation_J_per_m2": 2.82, "shortest_distance_across_A": 2.25, "contact_potential_eV": -1.46}, "standard_errors": {}, "definitions": {"work_of_separation_J_per_m2": "The energy to part the interface into two relaxed slabs, with the film still strained.", "shortest_distance_across_A": "The shortest distance between an atom of the substrate and one of the film.", "contact_potential_eV": "The film's work function less the substrate's, on the bare faces that join."}, "search": ["the learned potential PET-MAD, with D3's dispersion, relaxed 32 placings, and has a work of separation of 2.99 J/m² for this one", "CoSi ends, before relaxing and in one cell of its face, in CoSi, CoSi at 0.9 Å, CoSi at 2.2 Å", "LaCu₂ ends, before relaxing and in one cell of its face, in Cu, La at 0.4 Å, Cu at 0.9 Å, Cu at 2.7 Å"], "other_endings": [], "bonding": "shortest distance across 2.25 Å (Cu–Si, the film's atom first); contacts within 1.17 times their covalent radii and 0.7 Å of both atoms' shortest: Cu–Si 12.5 per nm² at 2.25–2.82 Å, Cu–Co 12.5 per nm² at 2.35–2.89 Å, La–Co 6.3 per nm² at 2.72–3.32 Å, La–Si 5.2 per nm² at 2.88–3.19 Å", "structure": {"cell_A": [[4.376, 0.0, 0.0], [0.0, 21.879, 0.0], [0.0, 0.0, 38.4]], "symbols": "Co Si Si Co Co Si Si Co Co Si Si Co Co Si Si Co Co Si Si Co Co Si Si Co Co Si Si Co Co Si Si Co Co Si Si Co Co Si Si Co Co Si Si Co Co Si Si Co Co Si Si Co Co Si Si Co Co Si Si Co Co Si Si Co Co Si Si Co Co Si Si Co Co Si Si Co Co Si Si Co Co Si Si Co Co Si Si Co Co Si Si Co Co Si Si Co Co Si Si Co Co Si Si Co Co Si Si Co Co Si Si Co Co Si Si Co Co Si Si Co Cu La Cu Cu La Cu Cu La Cu Cu La Cu Cu La Cu Cu La Cu Cu La Cu Cu La Cu Cu La Cu Cu La Cu Cu La Cu Cu La Cu Cu La Cu Cu La Cu Cu La Cu Cu La Cu Cu La Cu Cu La Cu Cu La Cu Cu La Cu", "substrate_atoms": 120, "positions_from_the_learned_potential_A": [[0.47, 1.76, 7.17], [2.67, 2.56, 7.1], [0.42, 3.94, 7.75], [2.64, 0.42, 7.98], [1.74, 2.65, 9.26], [3.97, 1.77, 9.24], [1.77, 0.41, 10.06], [3.92, 3.9, 10.14], [0.46, 1.72, 11.39], [2.6, 2.59, 11.43], [0.41, 3.97, 12.25], [2.64, 0.46, 12.29], [1.73, 2.64, 13.57], [3.97, 1.78, 13.61], [1.79, 0.4, 14.43], [3.92, 3.91, 14.48], [0.47, 1.72, 15.73], [2.61, 2.6, 15.81], [0.43, 3.96, 16.61], [2.66, 0.46, 16.62], [1.73, 2.63, 17.92], [3.95, 1.77, 18.1], [1.83, 0.33, 18.78], [3.96, 3.96, 18.79], [0.47, 6.13, 7.17], [2.67, 6.94, 7.1], [0.42, 8.32, 7.75], [2.64, 4.79, 7.98], [1.74, 7.03, 9.26], [3.97, 6.15, 9.24], [1.77, 4.78, 10.06], [3.92, 8.28, 10.14], [0.46, 6.1, 11.39], [2.6, 6.97, 11.43], [0.41, 8.34, 12.25], [2.64, 4.83, 12.29], [1.73, 7.02, 13.57], [3.97, 6.15, 13.61], [1.79, 4.78, 14.44], [3.92, 8.28, 14.47], [0.48, 6.1, 15.74], [2.61, 6.98, 15.81], [0.4, 8.35, 16.63], [2.67, 4.85, 16.64], [1.74, 7.05, 17.91], [3.99, 6.19, 18.1], [1.73, 4.82, 18.75], [3.87, 8.36, 18.82], [0.47, 10.51, 7.17], [2.67, 11.31, 7.1], [0.42, 12.69, 7.75], [2.64, 9.17, 7.98], [1.74, 11.4, 9.26], [3.97, 10.52, 9.24], [1.77, 9.16, 10.06], [3.92, 12.65, 10.14], [0.46, 10.47, 11.39], [2.6, 11.34, 11.43], [0.41, 12.72, 12.25], [2.64, 9.21, 12.29], [1.73, 11.4, 13.57], [3.97, 10.53, 13.61], [1.78, 9.15, 14.42], [3.91, 12.67, 14.45], [0.45, 10.46, 15.71], [2.6, 11.35, 15.76], [0.35, 12.71, 16.58], [2.65, 9.23, 16.6], [1.69, 11.4, 17.8], [3.94, 10.52, 18.09], [1.74, 9.28, 18.71], [3.77, 12.68, 18.71], [0.47, 14.88, 7.17], [2.67, 15.69, 7.1], [0.42, 17.07, 7.75], [2.64, 13.55, 7.98], [1.74, 15.78, 9.26], [3.97, 14.9, 9.24], [1.77, 13.53, 10.06], [3.92, 17.03, 10.14], [0.46, 14.85, 11.39], [2.6, 15.72, 11.43], [0.41, 17.09, 12.25], [2.64, 13.58, 12.29], [1.73, 15.77, 13.57], [3.97, 14.91, 13.61], [1.77, 13.53, 14.41], [3.92, 17.03, 14.48], [0.45, 14.85, 15.72], [2.59, 15.73, 15.8], [0.42, 17.08, 16.62], [2.59, 13.59, 16.6], [1.72, 15.71, 17.91], [3.94, 14.88, 17.96], [1.57, 13.49, 18.77], [3.93, 17.01, 18.77], [0.47, 19.26, 7.17], [2.67, 20.07, 7.1], [0.42, 21.44, 7.75], [2.64, 17.92, 7.98], [1.74, 20.15, 9.26], [3.97, 19.28, 9.24], [1.77, 17.91, 10.06], [3.92, 21.41, 10.14], [0.46, 19.23, 11.39], [2.6, 20.09, 11.43], [0.41, 21.47, 12.25], [2.64, 17.96, 12.29], [1.73, 20.15, 13.57], [3.97, 19.28, 13.61], [1.78, 17.9, 14.43], [3.93, 21.41, 14.48], [0.47, 19.2, 15.72], [2.62, 20.09, 15.79], [0.42, 21.46, 16.62], [2.65, 17.95, 16.63], [1.74, 20.08, 17.87], [3.96, 19.22, 18.07], [1.73, 17.84, 18.81], [3.93, 21.38, 18.75], [3.0, 11.27, 31.3], [0.81, 9.03, 31.08], [0.81, 12.2, 30.68], [0.82, 14.14, 29.06], [3.01, 11.82, 28.48], [0.82, 9.53, 28.16], [0.82, 11.29, 26.41], [3.01, 8.98, 25.98], [3.01, 12.15, 25.54], [3.12, 13.99, 23.86], [0.88, 11.73, 23.29], [3.03, 9.53, 22.93], [3.09, 10.49, 20.43], [0.87, 8.21, 21.21], [0.97, 11.62, 20.24], [3.0, 0.33, 31.3], [0.81, 19.97, 31.08], [0.81, 1.26, 30.68], [0.82, 3.2, 29.06], [3.01, 0.88, 28.48], [0.82, 20.47, 28.16], [0.82, 0.35, 26.41], [3.01, 19.92, 25.98], [3.01, 1.21, 25.54], [2.92, 3.11, 23.97], [0.72, 0.73, 23.45], [3.0, 20.32, 22.95], [2.87, 0.18, 21.07], [0.85, 19.99, 20.89], [0.53, 1.32, 20.31], [0.81, 5.8, 31.3], [3.0, 3.56, 31.08], [3.0, 6.73, 30.68], [3.01, 8.67, 29.06], [0.82, 6.35, 28.48], [3.01, 4.06, 28.16], [3.01, 5.82, 26.41], [0.82, 3.52, 25.98], [0.82, 6.68, 25.54], [0.82, 8.68, 24.01], [2.94, 6.17, 23.44], [0.7, 4.01, 23.08], [0.67, 5.24, 20.9], [2.72, 3.13, 21.07], [2.92, 6.23, 20.21], [0.81, 16.74, 31.3], [3.0, 14.5, 31.08], [3.0, 17.67, 30.68], [3.01, 19.61, 29.06], [0.82, 17.29, 28.48], [3.01, 15.0, 28.16], [3.01, 16.76, 26.41], [0.82, 14.45, 25.98], [0.82, 17.62, 25.54], [0.82, 19.47, 23.89], [3.09, 17.13, 23.49], [1.01, 15.01, 22.94], [0.95, 16.78, 20.95], [3.39, 14.51, 20.91], [3.11, 17.93, 20.78]], "relaxed_positions_A": [[0.47, 1.76, 7.17], [2.67, 2.56, 7.1], [0.42, 3.94, 7.75], [2.64, 0.42, 7.98], [1.74, 2.65, 9.26], [3.97, 1.77, 9.24], [1.77, 0.41, 10.06], [3.92, 3.9, 10.14], [0.46, 1.72, 11.39], [2.6, 2.59, 11.43], [0.41, 3.97, 12.25], [2.64, 0.46, 12.29], [1.73, 2.64, 13.57], [3.97, 1.78, 13.61], [1.78, 0.41, 14.44], [3.92, 3.91, 14.48], [0.47, 1.73, 15.76], [2.61, 2.6, 15.84], [0.43, 3.95, 16.62], [2.66, 0.46, 16.65], [1.73, 2.64, 17.97], [3.95, 1.77, 18.14], [1.82, 0.34, 18.8], [3.95, 3.98, 18.82], [0.47, 6.13, 7.17], [2.67, 6.94, 7.1], [0.42, 8.32, 7.75], [2.64, 4.79, 7.98], [1.74, 7.03, 9.26], [3.97, 6.15, 9.24], [1.77, 4.78, 10.06], [3.92, 8.28, 10.14], [0.46, 6.1, 11.39], [2.6, 6.97, 11.43], [0.41, 8.34, 12.25], [2.64, 4.83, 12.29], [1.73, 7.02, 13.57], [3.97, 6.15, 13.61], [1.79, 4.78, 14.44], [3.92, 8.29, 14.48], [0.47, 6.1, 15.76], [2.62, 6.97, 15.83], [0.41, 8.35, 16.64], [2.67, 4.84, 16.67], [1.74, 7.06, 17.95], [4.0, 6.19, 18.11], [1.71, 4.85, 18.78], [3.89, 8.36, 18.85], [0.47, 10.51, 7.17], [2.67, 11.31, 7.1], [0.42, 12.69, 7.75], [2.64, 9.17, 7.98], [1.74, 11.4, 9.26], [3.97, 10.52, 9.24], [1.77, 9.16, 10.06], [3.92, 12.65, 10.14], [0.46, 10.47, 11.39], [2.6, 11.34, 11.43], [0.41, 12.72, 12.25], [2.64, 9.21, 12.29], [1.73, 11.4, 13.57], [3.97, 10.53, 13.61], [1.78, 9.15, 14.42], [3.91, 12.67, 14.46], [0.45, 10.46, 15.73], [2.6, 11.34, 15.78], [0.36, 12.71, 16.59], [2.65, 9.21, 16.62], [1.69, 11.4, 17.84], [3.95, 10.51, 18.1], [1.75, 9.28, 18.74], [3.77, 12.68, 18.76], [0.47, 14.88, 7.17], [2.67, 15.69, 7.1], [0.42, 17.07, 7.75], [2.64, 13.55, 7.98], [1.74, 15.78, 9.26], [3.97, 14.9, 9.24], [1.77, 13.53, 10.06], [3.92, 17.03, 10.14], [0.46, 14.85, 11.39], [2.6, 15.72, 11.43], [0.41, 17.09, 12.25], [2.64, 13.58, 12.29], [1.73, 15.77, 13.57], [3.97, 14.91, 13.61], [1.77, 13.54, 14.42], [3.92, 17.04, 14.48], [0.45, 14.84, 15.74], [2.59, 15.72, 15.81], [0.41, 17.08, 16.64], [2.6, 13.57, 16.63], [1.71, 15.71, 17.94], [3.94, 14.89, 18.0], [1.57, 13.51, 18.76], [3.91, 17.02, 18.79], [0.47, 19.26, 7.17], [2.67, 20.07, 7.1], [0.42, 21.44, 7.75], [2.64, 17.92, 7.98], [1.74, 20.15, 9.26], [3.97, 19.28, 9.24], [1.77, 17.91, 10.06], [3.92, 21.41, 10.14], [0.46, 19.23, 11.39], [2.6, 20.09, 11.43], [0.41, 21.47, 12.25], [2.64, 17.96, 12.29], [1.73, 20.15, 13.57], [3.97, 19.28, 13.61], [1.78, 17.91, 14.43], [3.93, 21.42, 14.48], [0.47, 19.2, 15.75], [2.62, 20.09, 15.81], [0.42, 21.47, 16.63], [2.64, 17.94, 16.67], [1.73, 20.1, 17.9], [3.95, 19.23, 18.08], [1.71, 17.84, 18.82], [3.91, 21.38, 18.78], [2.97, 11.37, 31.41], [0.79, 9.13, 31.2], [0.79, 12.3, 30.79], [0.79, 14.24, 29.18], [2.98, 11.92, 28.6], [0.79, 9.63, 28.27], [0.79, 11.39, 26.52], [2.98, 9.09, 26.09], [2.98, 12.26, 25.66], [3.08, 14.05, 23.94], [0.84, 11.75, 23.33], [2.99, 9.54, 23.04], [3.09, 10.51, 20.46], [0.82, 8.26, 21.27], [0.97, 11.62, 20.29], [2.97, 0.43, 31.41], [0.79, 20.07, 31.2], [0.79, 1.36, 30.79], [0.79, 3.3, 29.18], [2.98, 0.98, 28.6], [0.79, 20.57, 28.27], [0.79, 0.45, 26.52], [2.98, 20.03, 26.09], [2.98, 1.32, 25.66], [2.89, 3.15, 24.05], [0.7, 0.79, 23.51], [2.96, 20.37, 23.02], [2.86, 0.17, 21.1], [0.79, 20.01, 20.92], [0.54, 1.28, 20.38], [0.79, 5.9, 31.41], [2.97, 3.66, 31.2], [2.98, 6.83, 30.79], [2.98, 8.77, 29.18], [0.79, 6.45, 28.6], [2.98, 4.16, 28.27], [2.98, 5.92, 26.52], [0.79, 3.62, 26.09], [0.79, 6.79, 25.66], [0.8, 8.69, 24.09], [2.92, 6.2, 23.52], [0.68, 4.02, 23.13], [0.65, 5.24, 20.96], [2.73, 3.13, 21.1], [2.91, 6.26, 20.24], [0.79, 16.84, 31.41], [2.97, 14.6, 31.2], [2.98, 17.77, 30.79], [2.98, 19.71, 29.18], [0.79, 17.39, 28.6], [2.98, 15.1, 28.27], [2.98, 16.86, 26.52], [0.79, 14.56, 26.09], [0.79, 17.73, 25.66], [0.79, 19.54, 23.97], [3.02, 17.22, 23.55], [0.96, 15.04, 23.01], [0.92, 16.77, 20.96], [3.39, 14.48, 20.96], [3.08, 17.92, 20.81]], "largest_force_eV_per_A": 0.021}, "run_times": ["structure search with the learned potential PET-MAD and D3 (180 atoms): 469 s on 16 vCPUs (AMD EPYC).", "r²SCAN+rVV10 relaxation of a slab in our DFT code, 3 runs (60 to 180 atoms): 214 to 1,651 s each on 16 vCPUs (AMD EPYC, Intel Xeon).", "r²SCAN+rVV10 single point of a slab in our DFT code, 3 runs (60 to 180 atoms): 124 to 717 s each on 16 vCPUs (AMD EPYC, Intel Xeon)."]}